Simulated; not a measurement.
{"material": "amorphous Mo₅₄B₄₀P₆", "nominal_atomic_percent": {"B": 40.0, "Mo": 54.0, "P": 6.0}, "how_its_cells_were_made": "The learned potential PET-MAD-S 1.6 cooled 6 melts of about 100 atoms (starting temperature 3500 to 3900 K) at 95 to 110 K/ps, with its pressure corrected to DFT's, to 45% of their starting temperature, and then to 300 K in a few ps. VASP, in r²SCAN at one k-point, without spin, then relaxed each glass's atoms and volume at 0 K. So fast a quench leaves more disorder than a real glass has, and the composition may really crystallise or unmix.", "cell": "Number 5 of 6. One cell's values scatter about the glass's.", "atoms_in_the_cell": {"B": 40, "Mo": 54, "P": 6}, "structure": {"method": "A learned potential's quench, relaxed in r²SCAN by VASP.", "cubic_cell_side_angstrom": 10.566, "positions_angstrom": {"B": [[4.43, 8.56, 6.47], [7.95, 10.5, 1.57], [4.41, 2.5, 7.18], [7.99, 9.71, 6.24], [1.74, 8.35, 2.56], [3.5, 6.21, 5.03], [7.13, 10.51, 7.57], [0.85, 9.47, 1.6], [8.07, 2.05, 4.09], [3.42, 4.02, 7.42], [6.51, 1.55, 4.65], [10.3, 0.53, 4.1], [2.37, 0.06, 8.09], [4.13, 3.31, 3.29], [7.6, 5.69, 5.34], [1.43, 8.59, 4.29], [9.46, 0.37, 9.82], [9.49, 2.9, 4.7], [3.22, 0.18, 9.62], [6.49, 6.07, 8.45], [2.21, 7.94, 10.21], [8.96, 6.96, 1.42], [5.84, 1.84, 6.27], [9.71, 3.54, 6.31], [9.26, 3.85, 0.21], [2.87, 2.98, 6.03], [9.97, 5.83, 2.47], [0.61, 2.61, 2.02], [5.36, 9.5, 0.51], [5.82, 8.69, 3.4], [6.88, 4.37, 8.0], [6.39, 4.87, 4.33], [7.92, 1.44, 2.47], [0.19, 2.14, 3.56], [8.46, 1.02, 8.57], [5.98, 3.13, 0.3], [1.2, 9.38, 7.6], [7.39, 8.08, 3.73], [4.94, 8.48, 1.87], [6.38, 5.54, 6.71]], "Mo": [[0.56, 7.16, 0.85], [1.05, 9.96, 9.89], [2.05, 3.52, 3.57], [2.0, 4.67, 9.26], [4.69, 0.28, 7.66], [10.05, 0.65, 1.83], [9.39, 9.07, 0.46], [7.37, 3.56, 5.9], [8.47, 7.72, 5.52], [2.18, 1.62, 0.84], [4.89, 1.22, 10.51], [7.69, 5.96, 3.0], [6.51, 2.19, 8.42], [4.28, 6.24, 7.32], [2.16, 7.61, 6.21], [5.91, 9.95, 5.37], [0.5, 7.43, 8.63], [5.56, 7.43, 10.07], [4.63, 4.17, 5.46], [6.55, 8.24, 7.53], [7.06, 10.09, 9.8], [8.58, 5.75, 7.46], [7.88, 1.96, 0.32], [4.12, 1.56, 4.81], [3.88, 3.63, 1.01], [5.75, 7.03, 5.04], [4.86, 4.11, 9.13], [0.09, 2.28, 10.18], [9.16, 3.47, 2.51], [3.2, 6.74, 1.36], [2.7, 10.08, 5.91], [1.82, 0.16, 3.37], [1.64, 6.24, 3.54], [3.68, 8.35, 3.78], [6.25, 3.12, 2.96], [8.23, 10.26, 3.93], [1.84, 4.97, 6.15], [9.79, 5.17, 4.7], [7.35, 4.79, 10.21], [9.24, 9.31, 8.1], [10.51, 9.59, 5.62], [8.59, 1.26, 6.22], [4.49, 5.47, 3.16], [8.27, 7.26, 9.69], [0.92, 2.03, 5.61], [9.89, 8.19, 3.12], [7.17, 8.36, 1.6], [0.21, 0.92, 7.85], [5.89, 0.14, 2.34], [3.17, 9.54, 1.03], [8.93, 3.32, 8.44], [0.88, 4.54, 1.14], [2.72, 2.15, 8.71], [3.32, 8.65, 8.48]], "P": [[3.87, 1.44, 2.41], [10.53, 6.82, 6.3], [3.41, 6.48, 9.56], [0.65, 3.35, 7.73], [10.02, 5.41, 9.75], [5.93, 6.0, 1.32]]}}, "density": {"method": "The volume that VASP's r²SCAN gave after the learned potential's quench.", "known_error": "Against 31 measured amorphous metals it was 3% high on average, and its root-mean-square error in a change was 9%.", "g_per_cm3": 8.16}, "resistivity": {"method": "Calculated by the Kubo–Greenwood formula, in r²SCAN without spin, by our plane-wave PAW DFT code, at 500 eV on a shifted 3×3×3 mesh. The formula's delta function is broadened to a half-width of 0.1 eV at 1/e of its height. The conductivity is averaged over the axes. The structure is VASP's relaxed one, with no thermal motion, so the temperature enters only by the Fermi function. Spin–orbit coupling, localisation beyond the cell, and a real sample's impurities, voids and surfaces are left out.", "known_error": "It narrowly missed our bar on 93 measured amorphous metals with under 40% of Mn, Fe and Co. It was about 10% low on average, and the root-mean-square error of the logarithm was 26% (32% among films), against 53% for one constant. By a split made afterwards, the 71 that are based on transition metals give 21% against 28%, with 83% of clearly different pairs in the right order, where our bar is 85%. All ten that measure over 300 µΩ cm came out at 0.4 to 0.7 of that. Only one of the 93 held nitrogen, and none was a boride or phosphide of an early transition metal.", "cautions": ["Some of these results are doubtful; see the notes after them."], "at_300_k_microohm_cm": 164.0, "at_other_broadenings_microohm_cm": {"0.05 eV": 185.0, "0.2 eV": 150.0, "0.4 eV": 143.0}, "notes_on_the_results": {"cautions": ["In this cell, the program found no broadening at which the conductivity is level at 300 K.", "Among the checked alloys that were calculated at 100 to 200 µΩ cm, one constant did as well as this method (22%), so a small difference from another such alloy may not be real."]}}, "density_of_states": {"method": "Our sums over the same levels, in r²SCAN without spin, by our plane-wave PAW DFT code, each broadened by exp(−x²/s²) with s = 0.15 eV, and counting both spins.", "known_error": "It wasn't checked against measurements. A measured Sommerfeld coefficient is larger than the bare one, by the electrons' coupling to vibrations and spins.", "at_the_fermi_level_per_ev_and_atom": 0.45}, "run_times": ["r²SCAN ground state and Kubo–Greenwood sums in our DFT code (100 atoms): 99 s on 16 vCPUs (AMD EPYC)."]}